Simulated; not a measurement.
{"formula": "VMo2Cr6", "space_group": "C2/m", "property": "Bader charges", "method": {"name": "r²SCAN, with Bader's analysis of the density", "program": "our DFT code", "known_error": "In our tests on over 100 crystals, our DFT code's and VASP's mean charges of an element differed by 0.01 e in the median, and by about 0.3 e at most, in perchlorates, where our DFT code's match a calculation with all the electrons."}, "notes": ["Sites are numbered by element in the order of the structure's list, and are given only where an element's atoms differ by 0.05 e or more.", "A Bader charge is not an oxidation state: in a salt it's usually smaller, and in an alloy it also counts how the atoms share the space.", "Our own script averages the atoms' charges, and gives any maximum of the density on a bond between two like atoms of a non-metal or metalloid to those atoms.", "Electrons between the atoms, as in an electride, count as an atom's unless the density has a maximum there.", "The remaining notes are on the crystal's structure and ground state.", "r²SCAN puts the magnetic metals Cr, Fe and Co too low in energy beside many of their compounds, so one that has been made can seem unstable, most of all where that element is among its competing phases.", "r²SCAN can give a metal moments that are too large, or that the real one lacks, and can choose the wrong order."], "values": {"mean_charges_e": {"V": 0.59, "Mo": -0.53, "Cr": 0.08}, "charges_of_unlike_sites_e": {"Cr1": 0.09, "Cr2": 0.05, "Cr3": 0.1}, "mean_basin_volumes_Å3": {"V": 11.1, "Mo": 17.3, "Cr": 12.7}}, "structure": {"cell": {"a": 9.52, "b": 3.005, "c": 9.015, "beta": 108.72}, "sites": [["V", "2a", 0, 0, 0], ["Mo", "4i", 0.3333, 0, 0.7787], ["Cr", "4i", 0.0021, 0, 0.3359], ["Cr", "4i", 0.3317, 0, 0.113], ["Cr", "4i", 0.3346, 0, 0.4436]], "relaxed_in": "r²SCAN", "starting_structure": "a calculated one from the Alexandria database"}, "ground_state": {"method": "r²SCAN", "program": "our DFT code", "energy_above_hull_meV_per_atom": 113, "magnetic_order": "antiferromagnetic"}, "run_times": {"this_property": ["Our DFT code, r²SCAN single point with Bader charges (18 atoms, 390 k-points, spin-polarised): 2.4 min on 16 vCPUs (AMD EPYC)."]}}